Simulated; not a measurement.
{"formula": "CH7N3O4S", "space_group": "P2_1/c", "property": "electric field gradients and quadrupole couplings", "method": {"name": "r²SCAN+rVV10", "program": "dft", "known_error": "In our tests on 74 crystals, 83 quadrupole couplings of various elements lay typically 10% from the measured ones, and within 25% four times in five, though small ones can be far off."}, "notes": ["The gradients are for atoms at rest. Vzz is the tensor's principal value of largest size. A coupling is the size of eQVzz/h, for the isotope's tabulated quadrupole moment Q (Stone, IAEA, INDC(NDS)-0833, 2021). A site's number counts its element's sites in the structure's order.", "Our tests had no ²H, and no ¹⁴N in a molecule. Where water or a CH₃, NH₃ or NH₄ group turns, a measured coupling is an average, and can be far smaller.", "The remaining notes are on the crystal's structure and ground state.", "In a crystal of molecules, the gap in r²SCAN+rVV10 was typically 35 to 45% narrower than by G₀W₀ in our tests."], "caution": "Some of these results are doubtful; see the notes after them.", "values": {"sites": {"C": {"Vzz_1e21_V_per_m2": 2.89, "asymmetry": 0.01}, "H1": {"Vzz_1e21_V_per_m2": 3.48, "asymmetry": 0.18, "isotope": "2H", "quadrupole_coupling_size_MHz": 0.24, "highest_NQR_line_MHz": 0.191}, "H2": {"Vzz_1e21_V_per_m2": 3.4, "asymmetry": 0.18, "isotope": "2H", "quadrupole_coupling_size_MHz": 0.235, "highest_NQR_line_MHz": 0.187}, "H3": {"Vzz_1e21_V_per_m2": 3.48, "asymmetry": 0.18, "isotope": "2H", "quadrupole_coupling_size_MHz": 0.24, "highest_NQR_line_MHz": 0.191}, "H4": {"Vzz_1e21_V_per_m2": 3.42, "asymmetry": 0.18, "isotope": "2H", "quadrupole_coupling_size_MHz": 0.236, "highest_NQR_line_MHz": 0.188}, "H5": {"Vzz_1e21_V_per_m2": 3.43, "asymmetry": 0.18, "isotope": "2H", "quadrupole_coupling_size_MHz": 0.237, "highest_NQR_line_MHz": 0.188}, "H6": {"Vzz_1e21_V_per_m2": 3.53, "asymmetry": 0.17, "isotope": "2H", "quadrupole_coupling_size_MHz": 0.244, "highest_NQR_line_MHz": 0.193}, "H7": {"Vzz_1e21_V_per_m2": 2.33, "asymmetry": 0.16, "isotope": "2H", "quadrupole_coupling_size_MHz": 0.161, "highest_NQR_line_MHz": 0.127}, "O1": {"Vzz_1e21_V_per_m2": 12.9, "asymmetry": 0.14, "isotope": "17O", "quadrupole_coupling_size_MHz": 8.0, "highest_NQR_line_MHz": 2.39}, "O2": {"Vzz_1e21_V_per_m2": 12.8, "asymmetry": 0.08, "isotope": "17O", "quadrupole_coupling_size_MHz": 7.92, "highest_NQR_line_MHz": 2.37}, "O3": {"Vzz_1e21_V_per_m2": 14.3, "asymmetry": 0.91, "isotope": "17O", "quadrupole_coupling_size_MHz": 8.84, "highest_NQR_line_MHz": 2.37}, "O4": {"Vzz_1e21_V_per_m2": 13.3, "asymmetry": 0.15, "isotope": "17O", "quadrupole_coupling_size_MHz": 8.26, "highest_NQR_line_MHz": 2.47}, "N1": {"Vzz_1e21_V_per_m2": -8.14, "asymmetry": 0.35, "Vzz_axis": "at 89° to the line to its nearest atom, an H", "isotope": "14N", "quadrupole_coupling_size_MHz": 4.03, "highest_NQR_line_MHz": 3.37}, "N2": {"Vzz_1e21_V_per_m2": -8.39, "asymmetry": 0.34, "Vzz_axis": "at 80° to the line to its nearest atom, an H", "isotope": "14N", "quadrupole_coupling_size_MHz": 4.15, "highest_NQR_line_MHz": 3.46}, "N3": {"Vzz_1e21_V_per_m2": -8.19, "asymmetry": 0.33, "Vzz_axis": "at 87° to the line to its nearest atom, an H", "isotope": "14N", "quadrupole_coupling_size_MHz": 4.05, "highest_NQR_line_MHz": 3.37}, "S": {"Vzz_1e21_V_per_m2": 4.89, "asymmetry": 0.41, "isotope": "33S", "quadrupole_coupling_size_MHz": 8.21, "highest_NQR_line_MHz": 4.22}}}, "structure": {"cell": {"a": 8.076, "b": 4.838, "c": 16.404, "beta": 119.97}, "sites": [["C", "4e", 0.1564, 0.0621, 0.3796], ["H", "4e", -0.0145, 0.1077, 0.82], ["H", "4e", 0.0724, 0.5513, 0.1007], ["H", "4e", 0.0948, 0.7185, 0.9517], ["H", "4e", 0.1933, 0.114, 0.813], ["H", "4e", 0.3696, 0.7181, 0.9451], ["H", "4e", 0.4018, 0.48, 0.8744], ["H", "4e", 0.3974, 0.1273, 0.7045], ["O", "4e", 0.22, 0.601, 0.6427], ["O", "4e", 0.3225, 0.5196, 0.5272], ["O", "4e", 0.3673, 0.1671, 0.6378], ["O", "4e", 0.4423, 0.0912, 0.8083], ["N", "4e", 0.0491, 0.5456, 0.9119], ["N", "4e", 0.0957, 0.2164, 0.8232], ["N", "4e", 0.3193, 0.5594, 0.8988], ["S", "4e", 0.3641, 0.4891, 0.6235]], "relaxed_in": "r²SCAN+rVV10", "starting_structure": "a measured one from the Crystallography Open Database"}, "ground_state": {"method": "r²SCAN+rVV10", "program": "dft", "energy_above_hull_meV_per_atom": 40, "magnetic_order": "none"}, "notes_on_the_results": {"notes": ["By Löwdin's projections, N1's p orbital along the axis of Vzz holds 1.68 electrons, and the two across it 1.29 each on average; N2's p orbital along the axis of Vzz holds 1.69 electrons, and the two across it 1.28 each on average; N3's p orbital along the axis of Vzz holds 1.68 electrons, and the two across it 1.29 each on average. These counts move charge from anions to cations, so they compare only between sites with like neighbours, and to about 0.03 electron. In our tests such counts followed large changes of a gradient, but not always those of about 10%.", "Where the asymmetry is near 1, Vzz's sign and axis say little.", "The remaining notes are on the crystal's structure and ground state.", "Its volume ends 7% smaller than in the measured structure from which it began. The calculation leaves out thermal and zero-point expansion."]}, "run_times": {"this_property": ["r²SCAN+rVV10 single point with electric field gradients (64 atoms, 72 k-points): 20 s on 16 vCPUs (AMD EPYC).", "r²SCAN+rVV10 single point (64 atoms, 72 k-points): 32 s on 16 vCPUs (Intel Xeon).", "Together these used 14 vCPU-minutes."]}}